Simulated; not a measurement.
{"material": "amorphous SiO₂/largely crystalline HfO₂ with an oxide layer of 75% Al and 25% Ti", "family": "dipole layers between amorphous silica and largely crystalline hafnia", "design": {"dopant": "Al", "codopant": "Ti", "share": 25}, "added_cations_1e14_per_cm2": {"Al": 5.44, "Ti": 1.81}, "method": "Learned potentials made this structure. NEP89 quenched the two films, and PET-MAD relaxed them, and then, with every mass set to 25 u, melted the middle of the stack at 5000 K, held it at 3200 K for 4.5 ps, cooled it to 1400 K in 9 ps and then to 100 K, and relaxed it. r²SCAN at 500 eV (PAW, Γ point, dipole correction) then relaxed it for up to 12 steps, towards 0.12 eV/Å. Atoms tagged 0 stayed where the potentials put them, and those tagged 2 moved as one body. The undoped stacks' and crystalline oxides' values were calculated beforehand in the DFT code, with the same PAW files. A threshold shift is the vacuum step of a blank, which is the same stack with a layer of HfO₂, less this stack's.", "check_against_measurements": "This method missed its check: for six elements, differences between mean shifts were 0.32 V off, where 0.25 was allowed and predicting no change gives 0.44. That supports a large change's direction, and not its size. The other quantities are unchecked. Measured with Al alone, in other stacks: +40 mV for each 10¹⁴/cm² (Suarez-Segovia et al., IEEE Electron Device Letters), and +0.12 V for 0.56 nm of its oxide (Zheng et al., IEEE Transactions on Electron Devices, 2022). Measured with Ti alone, in other stacks: about +0.25 V for 1 nm of its oxide (Maeng et al., Applied Physics Letters 96, 082905, 2010).", "limits": "There is no silicon channel, gate metal or fixed charge, and the layer was put at the interface by hand. The potentials have no explicit long-range electrostatics. PET-MAD's energies favour large dipoles more than r²SCAN's do, so it probably exaggerates differences between layers. The slab's free faces can set its gap. The melt's height is fixed by an assumed volume for each oxide, which the added thickness mostly repeats.", "note": "This is one small glass. Its step scatters from glass to glass by 0.6 to 1.2 V, depending on the layer, so only the mean of many is a prediction. A state's shares are as the DFT code divides it among the atoms, and another division would give other shares.", "zero_of_the_shifts": "The blank only adds HfO₂ to HfO₂, which should shift nothing, yet its vacuum step lies 0.26 ± 0.05 V from that of the stack with no layer, for an unknown cause. So the zero of these shifts is unsure by about that much, and those from the blank were mostly more negative than the measured ones.", "threshold_shift_of_all_cells_V": {"mean": 0.167, "standard_error": 0.069, "cells": 128, "mean_from_the_stack_with_no_layer": 0.431}, "r2SCAN": {"vacuum_step_hafnia_less_silica_eV": -1.271, "slab_gap_eV": 3.564, "highest_filled_state_shares": {"O": 0.95, "Si": 0.0, "Hf": 0.05, "Ti": 0.0, "Al": 0.0}, "lowest_empty_state_shares": {"O": 0.2, "Si": 0.0, "Hf": 0.02, "Ti": 0.76, "Al": 0.01}, "threshold_shift_V": -0.587, "largest_force_left_eV_per_angstrom": 0.098, "dopants": {"Al": {"effective_coordination_number": 4.17, "oxygen_bond_angstrom": 1.799, "share_of_its_oxygens_on_Si": 0.58, "share_of_its_oxygens_on_Hf": 0.46}, "Ti": {"effective_coordination_number": 4.01, "oxygen_bond_angstrom": 1.852, "share_of_its_oxygens_on_Si": 0.44, "share_of_its_oxygens_on_Hf": 0.44}}, "Si_O_Si_bridges": 40, "oxygens_on_one_Si": 16, "O_O_bonds": 0}, "structure_from_the_learned_potentials": {"cell_angstrom": [10.5, 10.5, 29.0], "elements": "O O Si O Si O O O O O Si Si O O O O O O O Si O O Si O O O O O Si O O O O Si O Si O Si O O Si O O O Si O O O Si O Si Si Si Si Si O O O O O O O O O Si Si Si Si O Si O Si Hf O O O Hf Hf O O O O O O Hf Hf O O O O O O O O O O O O O O O Hf Hf O O Hf Hf O O Hf Hf O O O Hf O O Hf Hf Hf O Hf O O O O O Hf O O Hf Hf O Hf O O O O Hf Hf O O Hf Hf Ti Al O O O O O O O Al O O Al Ti O O Al O Al Al O", "tags": "000100110111100000111011001101010000010101100100101111111100111110000000112212212121222121111221222222112111122221221122112121122211211112121112111111111111111111111", "positions_angstrom": [[3.497, 2.172, 6.457], [4.709, 10.22, 8.784], [0.591, 2.062, 8.819], [7.454, 2.588, 9.29], [2.102, 1.363, 6.467], [1.678, 7.81, 5.359], [0.866, 2.074, 10.401], [4.306, 8.468, 15.713], [9.574, 1.588, 8.475], [8.451, 0.725, 10.835], [6.879, 3.955, 9.886], [8.294, 5.856, 11.708], [5.526, 3.627, 10.727], [1.025, 2.388, 5.801], [9.637, 4.157, 6.55], [4.038, 8.484, 6.011], [7.383, 0.137, 8.426], [5.687, 0.768, 6.617], [6.913, 6.73, 11.612], [4.523, 7.05, 14.928], [9.444, 6.584, 10.804], [10.448, 8.305, 9.092], [4.933, 2.155, 10.349], [7.978, 4.475, 10.944], [1.365, 6.654, 7.739], [8.922, 6.267, 8.17], [7.78, 8.182, 9.652], [2.556, 8.29, 9.898], [2.509, 8.99, 6.117], [0.986, 8.098, 13.228], [2.26, 10.498, 5.592], [3.448, 1.952, 10.883], [4.19, 7.248, 8.388], [8.236, 1.189, 9.294], [9.948, 6.637, 5.824], [6.011, 10.142, 7.758], [7.526, 5.428, 6.13], [4.103, 8.621, 9.388], [5.747, 3.474, 6.532], [8.127, 1.603, 16.025], [4.978, 2.168, 7.071], [1.135, 6.297, 15.199], [1.808, 4.609, 17.575], [4.911, 2.234, 8.714], [9.001, 5.64, 6.678], [7.081, 9.327, 11.975], [5.216, 6.1, 6.492], [1.629, 1.094, 8.015], [1.997, 1.524, 11.424], [0.963, 3.523, 8.178], [6.731, 8.159, 10.917], [9.156, 7.33, 9.385], [7.222, 0.439, 11.876], [1.302, 3.321, 13.842], [0.577, 7.716, 14.734], [8.613, 5.782, 13.282], [9.585, 10.496, 15.113], [1.795, 2.086, 12.926], [6.573, 4.87, 8.584], [2.074, 9.091, 7.67], [7.582, 0.9, 13.401], [5.889, 1.079, 11.178], [1.29, 0.947, 16.272], [2.585, 3.988, 14.822], [7.973, 0.395, 14.908], [6.244, 4.941, 6.977], [4.938, 7.596, 7.019], [1.471, 7.997, 8.665], [6.199, 8.6, 7.292], [1.042, 6.544, 6.14], [1.518, 5.007, 5.857], [0.704, 3.779, 6.576], [9.758, 9.003, 19.526], [2.854, 2.07, 18.134], [6.301, 6.536, 21.826], [9.801, 4.013, 21.636], [6.232, 3.786, 19.522], [8.05, 5.421, 22.118], [8.046, 9.3, 23.572], [6.161, 7.834, 17.629], [6.301, 4.012, 21.634], [8.095, 5.16, 20.006], [2.8, 6.536, 21.828], [8.03, 7.857, 19.612], [4.55, 5.422, 22.118], [1.049, 0.173, 22.104], [8.054, 6.861, 23.638], [6.281, 2.316, 18.039], [9.8, 1.293, 21.818], [0.919, 7.822, 19.707], [9.714, 5.128, 18.062], [9.688, 10.218, 17.819], [4.513, 5.211, 19.994], [4.548, 9.301, 23.576], [4.55, 6.86, 23.641], [2.521, 9.931, 18.007], [6.297, 9.264, 21.622], [4.548, 4.047, 23.587], [9.8, 6.539, 21.816], [4.548, 1.605, 23.633], [9.8, 9.267, 21.62], [6.301, 8.011, 23.208], [4.713, 6.326, 18.189], [4.569, 10.347, 19.904], [2.8, 9.262, 21.622], [8.101, 6.335, 18.194], [9.839, 3.76, 19.53], [8.124, 2.658, 19.63], [9.928, 2.227, 17.732], [1.049, 5.421, 22.117], [9.8, 8.009, 23.203], [1.051, 4.047, 23.589], [1.05, 1.605, 23.635], [4.564, 2.608, 19.927], [2.8, 8.01, 23.209], [2.799, 1.288, 21.816], [4.194, 4.207, 17.827], [4.643, 1.19, 18.384], [9.8, 2.755, 23.216], [6.3, 2.754, 23.214], [9.796, 7.726, 17.681], [1.126, 1.101, 18.383], [8.049, 4.047, 23.59], [6.076, 7.02, 14.461], [2.798, 4.012, 21.633], [4.647, 7.826, 19.696], [4.18, 5.913, 16.079], [4.548, 0.172, 22.102], [1.045, 6.86, 23.638], [6.3, 1.288, 21.82], [8.021, 1.248, 18.192], [2.859, 3.754, 19.428], [8.05, 1.605, 23.636], [2.778, 8.721, 19.553], [0.915, 10.367, 19.981], [6.445, 5.238, 18.129], [1.079, 5.19, 19.955], [1.048, 9.3, 23.575], [0.92, 6.31, 18.223], [8.05, 0.175, 22.103], [8.078, 10.437, 19.907], [2.795, 7.117, 18.166], [6.313, 8.984, 19.516], [2.8, 2.754, 23.212], [7.882, 6.776, 14.658], [5.686, 9.37, 16.47], [0.068, 2.893, 14.75], [6.392, 10.306, 17.949], [4.415, 0.321, 16.456], [1.865, 10.421, 11.495], [8.009, 5.994, 16.152], [5.165, 8.358, 10.562], [7.07, 9.657, 15.402], [2.181, 5.638, 13.935], [3.512, 6.725, 13.711], [1.103, 8.798, 15.875], [10.103, 1.692, 15.893], [2.687, 10.18, 15.958], [1.201, 4.644, 12.912], [1.04, 2.634, 19.75], [3.141, 4.463, 16.446], [2.787, 10.128, 14.184], [9.892, 9.126, 16.394], [1.956, 9.454, 12.864], [9.454, 7.941, 14.996]]}, "structure_after_r2SCAN": {"cell_angstrom": [10.5, 10.5, 29.0], "elements": "O O Si O Si O O O O O Si Si O O O O O O O Si O O Si O O O O O Si O O O O Si O Si O Si O O Si O O O Si O O O Si O Si Si Si Si Si O O O O O O O O O Si Si Si Si O Si O Si Hf O O O Hf Hf O O O O O O Hf Hf O O O O O O O O O O O O O O O Hf Hf O O Hf Hf O O Hf Hf O O O Hf O O Hf Hf Hf O Hf O O O O O Hf O O Hf Hf O Hf O O O O Hf Hf O O Hf Hf Ti Al O O O O O O O Al O O Al Ti O O Al O Al Al O", "tags": "000100110111100000111011001101010000010101100100101111111100111110000000112212212121222121111221222222112111122221221122112121122211211112121112111111111111111111111", "positions_angstrom": [[3.497, 2.172, 6.457], [4.709, 10.22, 8.784], [0.591, 2.062, 8.819], [7.447, 2.581, 9.269], [2.102, 1.363, 6.467], [1.678, 7.81, 5.359], [0.829, 2.108, 10.398], [4.166, 8.519, 15.502], [9.574, 1.588, 8.475], [8.417, 0.73, 10.833], [6.895, 3.95, 9.871], [8.337, 5.829, 11.686], [5.55, 3.645, 10.726], [1.025, 2.388, 5.801], [9.637, 4.157, 6.55], [4.038, 8.484, 6.011], [7.383, 0.137, 8.426], [5.687, 0.768, 6.617], [6.971, 6.74, 11.634], [4.377, 7.098, 14.741], [9.475, 6.575, 10.791], [10.448, 8.305, 9.092], [4.904, 2.203, 10.339], [8.012, 4.468, 10.902], [1.365, 6.654, 7.739], [8.922, 6.267, 8.17], [7.789, 8.175, 9.654], [2.56, 8.278, 9.898], [2.509, 8.99, 6.117], [0.808, 8.173, 13.032], [2.26, 10.498, 5.592], [3.415, 2.112, 10.892], [4.19, 7.248, 8.388], [8.236, 1.189, 9.294], [9.948, 6.637, 5.824], [6.011, 10.142, 7.758], [7.526, 5.428, 6.13], [4.11, 8.615, 9.389], [5.747, 3.474, 6.532], [7.931, 1.686, 15.891], [4.978, 2.168, 7.071], [0.966, 6.366, 14.982], [1.661, 4.703, 17.416], [4.911, 2.234, 8.714], [9.001, 5.64, 6.678], [7.048, 9.345, 11.959], [5.216, 6.1, 6.492], [1.629, 1.094, 8.015], [1.986, 1.575, 11.393], [0.963, 3.523, 8.178], [6.741, 8.153, 10.914], [9.164, 7.327, 9.381], [7.144, 0.456, 11.82], [1.152, 3.366, 13.715], [0.394, 7.786, 14.539], [8.63, 5.708, 13.258], [9.4, 10.576, 14.973], [1.698, 2.085, 12.895], [6.573, 4.87, 8.584], [2.074, 9.091, 7.67], [7.423, 1.014, 13.312], [5.813, 1.064, 11.111], [1.111, 1.023, 16.086], [2.416, 4.049, 14.687], [7.792, 0.47, 14.797], [6.244, 4.941, 6.977], [4.938, 7.596, 7.019], [1.471, 7.997, 8.665], [6.199, 8.6, 7.292], [1.042, 6.544, 6.14], [1.518, 5.007, 5.857], [0.704, 3.779, 6.576], [9.568, 9.086, 19.351], [2.668, 2.152, 17.944], [6.104, 6.617, 21.643], [9.604, 4.094, 21.453], [6.024, 3.874, 19.333], [7.853, 5.502, 21.935], [7.849, 9.381, 23.389], [5.934, 7.945, 17.456], [6.104, 4.092, 21.451], [7.922, 5.246, 19.823], [2.603, 6.616, 21.644], [7.832, 7.95, 19.423], [4.353, 5.502, 21.935], [0.852, 0.254, 21.921], [7.856, 6.942, 23.455], [6.099, 2.412, 17.868], [9.602, 1.373, 21.635], [0.724, 7.897, 19.535], [9.55, 5.206, 17.892], [9.508, 10.297, 17.644], [4.301, 5.293, 19.809], [4.351, 9.382, 23.392], [4.353, 6.941, 23.458], [2.298, 9.992, 17.822], [6.1, 9.345, 21.439], [4.351, 4.128, 23.404], [9.603, 6.619, 21.633], [4.351, 1.686, 23.449], [9.603, 9.348, 21.437], [6.104, 8.091, 23.025], [4.516, 6.424, 18.014], [4.361, 10.425, 19.71], [2.603, 9.342, 21.438], [7.933, 6.407, 18.042], [9.66, 3.837, 19.357], [7.942, 2.75, 19.455], [9.756, 2.31, 17.554], [0.852, 5.502, 21.934], [9.603, 8.089, 23.02], [0.854, 4.128, 23.406], [0.852, 1.685, 23.452], [4.373, 2.683, 19.754], [2.603, 8.091, 23.026], [2.602, 1.369, 21.633], [4.048, 4.261, 17.663], [4.462, 1.287, 18.207], [9.603, 2.835, 23.033], [6.102, 2.834, 23.031], [9.61, 7.807, 17.5], [0.945, 1.18, 18.208], [7.852, 4.128, 23.407], [5.93, 7.009, 14.284], [2.601, 4.092, 21.45], [4.456, 7.902, 19.538], [4.003, 5.981, 15.905], [4.351, 0.253, 21.919], [0.848, 6.941, 23.455], [6.102, 1.369, 21.637], [7.833, 1.333, 18.036], [2.665, 3.834, 19.255], [7.852, 1.686, 23.453], [2.585, 8.8, 19.379], [0.722, 10.447, 19.801], [6.256, 5.361, 17.982], [0.899, 5.268, 19.774], [0.851, 9.38, 23.391], [0.746, 6.397, 18.053], [7.852, 0.256, 21.92], [7.888, 10.523, 19.732], [2.606, 7.222, 17.979], [6.111, 9.07, 19.338], [2.603, 2.835, 23.029], [7.745, 6.774, 14.493], [5.492, 9.443, 16.304], [-0.122, 2.974, 14.584], [6.203, 10.405, 17.777], [4.213, 0.364, 16.303], [1.954, 10.466, 11.35], [7.846, 6.039, 16.003], [5.176, 8.322, 10.551], [6.893, 9.726, 15.26], [2.033, 5.683, 13.754], [3.357, 6.782, 13.521], [0.91, 8.859, 15.692], [9.921, 1.776, 15.736], [2.486, 10.245, 15.794], [1.081, 4.656, 12.736], [0.855, 2.707, 19.575], [2.993, 4.525, 16.293], [2.632, 10.135, 14.031], [9.702, 9.195, 16.221], [1.894, 9.437, 12.675], [9.273, 8.001, 14.809]]}, "run_times": ["melt and quench of 2 cells with the learned potential PET-MAD, 64 runs (165 atoms): 2,324 to 6,083 s each on 4 vCPUs (AMD EPYC, Intel Xeon).", "r²SCAN relaxation, 128 runs (165 atoms): 109 to 715 s each on 16 vCPUs (AMD EPYC, Intel Xeon).", "HSE06 single point, 4 runs (165 atoms): 461 to 932 s each on 16 vCPUs (AMD EPYC, Intel Xeon)."]}